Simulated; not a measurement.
{"film": "amorphous In–Ga–Zn oxide (In:Ga:Zn = 1:1:4)", "defect": "one H in an oxygen vacancy", "method": "Plane-wave PAW DFT in VASP 6.6.1, with the potentials In_d, Ga_d_GW, Zn, O and H, at 450 eV, in a periodic amorphous cell of about 72 metal atoms, made self-consistent at the one k-point (¼, ¼, ¼). Each run begins with a rough one in PBEsol, which in a charged cell gives a BRMIX warning, as it starts from neutral atoms. Every run is a single point at a structure that r²SCAN relaxed in our DFT code, in a cell that a learned potential had quenched. A defect's structure is a minimum from a search about one site. It needn't be the lowest there, nor its charge the stable one. The cell has one defect for about 100 O, and a uniform background cancels any charge. Its O are matched to the perfect film's by the least movement, which also names any vacant site, and a distance from the defect is from the nearest of that site and its H. r²SCAN and LAK are meta-GGAs, and HSE06 is a screened hybrid. A quadrupole coupling, as NMR sees it, is C_Q = eQV_zz/h, where V_zz is the largest principal value in size of the electric field gradient at the nucleus, with the atoms at rest and no spin. η is that tensor's asymmetry, from 0 to 1, and near 1 the sign of C_Q means little. Q is 2.85783 for ²H, −25.58 for ¹⁷O, 772 for ¹¹⁵In, 107 for ⁷¹Ga and 122 for ⁶⁷Zn, in mb (Pyykkö, Mol. Phys. 116, 1328, 2018), the last good to 8%. The cores are frozen, so their polarisation is left out. The atoms described are any H, any hydroxyl's O, the nearest metal to any H on metal and, where electrons are trapped, the nearby metal or pair of metals whose spheres gain most s electrons in r²SCAN. Beside an H, those must also match the metals that hold the electrons in our DFT code. If that leaves no O or no metal, the most changed one is added, which is that within 4 Å whose 1s level the defect moves most, up or down. In, Ga and Zn count as bonded to O within 2.65, 2.35 and 2.5 Å, and to H within 2.45, 2.2 and 2.25, and H to O within 1.3.", "film's_making": "The film is modelled by 6 cubic, periodic and stoichiometric cells of 156 atoms, with no surface and no hydrogen of their own. A learned potential cooled each from a melt, at 10 K/ps from 1,900 to 700 K, at no pressure. 2 more of this film's cells were dropped for beginning to crystallise. r²SCAN relaxed the cells to zero pressure, though a cube keeps a shear stress of about 1 GPa, and aged them: it put a vacancy (neutral, and +2) or a proton at each O, or a hydride beside each metal atom, relaxed, undid that and relaxed again, and kept any form that was over 0.04 eV lower with no O–O or metal–metal bond. A wider search can still find lower ones. A sputtered or ALD film isn't made so, and its structure may differ.", "known_errors": "Against PySCF's r²SCAN with all electrons in 11 small molecules, the gradients at In, Ga and Zn were on average 10 to 12% too small with the usual potentials, and 2 to 4% with semicore ones, which free the next s and p shells. With either they were about 4% too small at O, and 3% too large at H. In four cells of amorphous InGaZnO₄, semicore potentials raised In's by 10%, Ga's by 9% and Zn's by 4%. No value here is corrected for that. In five defects' cells with the usual potentials, a cutoff of 600 eV or four k-points moved an element's in r²SCAN by under 1% on average. No larger cell was tried, and no second code has repeated a film.", "lab_check": "Against seven measured couplings of Zn, Ga and O in crystalline oxides and hydroxides, r²SCAN's median miss was 20%, which misses our bar of 15%, LAK's 20% and HSE06's 18%. r²SCAN's were 20 to 26% too small at three Ga, 43% at the one Zn, and up to 17% too large at three O. With semicore potentials, which we tried afterwards, its median miss was 18%. We found none at In or H, or in a film.", "series": "Quadrupole couplings: single H atoms in oxygen vacancies in amorphous In–Ga–Zn oxide (In:Ga:Zn = 1:1:4)", "cell": {"name": "cell 2, site 98", "atoms_with_no_defect": "In12 Ga12 Zn48 O84", "side_Å": 12.43, "film's_density_g/cm³": 5.7}, "charge": "+1", "hydrogen_is": "H on metal", "metals_about_the_vacant_site_in_the_perfect_film": "InGaZn2", "atoms_within_4_Å_of_the_defect_or_described_below,_by_their_numbers_in_this_cell,_xyz_in_Å": "the vacant site: 0.05 -0.03 -0.30; H 155: 0.00 0.00 0.00; Ga 23: 1.13 -1.02 0.84; Zn 53: -1.10 1.00 0.97; In 1: 1.04 0.48 -2.53; O 130: 1.04 0.22 2.28; Zn 52: -1.67 -1.16 -1.91; O 74: 1.28 -2.42 -0.42; O 107: 0.47 2.26 -1.82; O 91: -1.96 0.69 -2.18; O 97: 0.04 -1.33 -2.87; O 89: -2.33 -0.47 1.73; O 104: -0.01 -2.37 1.87; O 80: 2.88 0.04 -1.63; O 140: -2.04 -2.42 -0.46; O 105: -2.46 2.06 0.09; O 131: -0.37 2.46 2.09; O 81: 3.04 -0.87 0.93; Zn 31: -1.28 2.83 -1.31; Zn 24: -0.40 -3.37 0.07; Zn 41: 1.62 2.11 2.12; Zn 63: 3.30 0.97 0.12; Ga 22: -1.39 -1.63 2.86; Ga 16: -3.35 -1.47 0.48; O 83: 2.56 2.68 0.54", "about_this_form": ["The perfect film here is a lower form of the cell, to which the search for this defect led."], "nuclei": [{"nucleus": "²H of atom 155", "is": "an H on metal", "neighbours_(and_how_many_O_each_metal_has)": "Ga at 1.74 Å (4 O), Zn at 1.77 Å (3 O); nearest O at 2.52 and 2.77 Å", "C_Q_MHz": {"r²SCAN": 0.045, "LAK": 0.046, "HSE06": 0.047}, "η": {"r²SCAN": 0.67, "LAK": 0.67, "HSE06": 0.65}}, {"nucleus": "¹⁷O of atom 97", "is": "the most changed O within 4 Å", "neighbours_(and_how_many_O_each_metal_has)": "Zn at 1.92 Å (4 O), Zn at 1.97 Å (4 O), In at 2.09 Å (4 O), In at 2.34 Å (6 O)", "from_the_defect_Å": 2.88, "in_the_perfect_film": "Zn at 1.90 Å (4 O), Zn at 1.96 Å (5 O), In at 2.14 Å (5 O), In at 2.23 Å (6 O)", "moved_from_there_Å": 0.05, "in_the_perfect_film_in_r²SCAN": {"C_Q_MHz": 3.94, "η": 0.03}, "C_Q_MHz": {"r²SCAN": 4.42, "LAK": 4.16, "HSE06": 4.56}, "η": {"r²SCAN": 0.28, "LAK": 0.3, "HSE06": 0.33}}, {"nucleus": "⁷¹Ga of atom 23", "is": "the nearest metal to an H on metal", "neighbours": "O at 1.88, 1.91, 1.92 and 2.04 Å; H at 1.74 Å; nearest metal Zn at 2.90 Å", "from_the_defect_Å": 1.74, "in_the_perfect_film": "O at 1.86, 1.91, 1.93, 1.94 and 2.07 Å; nearest metal Zn at 2.87 Å", "moved_from_there_Å": 0.09, "in_the_perfect_film_in_r²SCAN": {"C_Q_MHz": 23.1, "η": 0.21}, "C_Q_MHz": {"r²SCAN": 25.1, "LAK": 25.2, "HSE06": 26.0}, "η": {"r²SCAN": 0.93, "LAK": 0.92, "HSE06": 0.95}}], "other_atoms_within_4_Å": {"columns": "the atom (and its neighbours), its distance from the defect in Å, C_Q in MHz in the perfect film in r²SCAN, the same here in r²SCAN, LAK and HSE06, and η here in r²SCAN", "rows": ["Zn 53 (3 O and 1 H, was 4 O) 1.77 -20.3 19.3 19.6 19.6 0.21", "In 1 (4 O, was 5 O) 2.50 -171 -212 -210 -225 0.17", "O 130 (Ga2Zn) 2.52 4.76 4.39 4.17 4.53 0.22", "Zn 52 (4 O, was 5 O) 2.61 -17.5 -18.1 -18.4 -19.1 0.59", "O 74 (GaZn2, was GaZn3) 2.69 1.05 -1.83 -1.80 -1.83 0.92", "O 107 (In2Zn) 2.78 4.61 5.20 4.79 5.48 0.57", "O 91 (Zn4) 2.85 -2.42 -2.50 -2.42 -2.57 0.62", "O 89 (Ga2Zn2) 2.94 2.83 2.73 2.68 2.83 0.79", "O 104 (Ga2Zn2) 3.02 -2.35 -2.17 -2.08 -2.27 0.67", "O 80 (InZn3) 3.13 3.20 3.12 2.97 3.23 0.94", "O 140 (GaZn3) 3.18 -2.86 -2.54 -2.45 -2.64 0.62", "O 105 (Zn4) 3.21 -2.24 -2.43 -2.37 -2.46 0.62", "O 131 (GaZn3) 3.25 2.12 2.26 2.21 2.32 0.71", "O 81 (Ga2Zn) 3.30 4.25 4.35 4.19 4.44 0.44", "Zn 31 (5 O) 3.31 -27.2 26.0 26.7 26.6 0.88", "Zn 24 (4 O) 3.39 25.5 25.0 25.5 25.4 0.47", "Zn 41 (4 O) 3.40 16.2 18.4 18.9 19.0 0.25", "Zn 63 (4 O) 3.42 -19.8 -19.8 -20.0 -20.8 0.64", "Ga 22 (4 O) 3.57 9.9 11.4 11.3 11.7 0.59", "Ga 16 (4 O) 3.69 11.4 11.7 11.8 12.1 0.45", "O 83 (Zn3) 3.75 -3.41 -3.61 -3.41 -3.77 0.69"]}, "run_times": ["r²SCAN ground state, with core levels and field gradients, in VASP, 2 runs (156 atoms): 628 to 681 s each on 16 vCPUs (AMD EPYC, Intel Xeon).", "LAK ground state, with core levels and field gradients, in VASP (156 atoms): 563 s on 16 vCPUs (AMD EPYC).", "HSE06 ground state, with core levels and field gradients, in VASP (156 atoms): 2,168 s on 16 vCPUs (AMD EPYC)."]}